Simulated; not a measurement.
{"film": "amorphous In–Ga–Zn oxide (In:Ga:Zn = 1:3:6)", "defect": "one H in an oxygen vacancy", "method": "Plane-wave PAW DFT in VASP 6.6.1, with the potentials In_d, Ga_d_GW, Zn, O and H, at 450 eV, in a periodic amorphous cell of about 72 metal atoms, made self-consistent at the one k-point (¼, ¼, ¼). Each run begins with a rough one in PBEsol, which in a charged cell gives a BRMIX warning, as it starts from neutral atoms. Every run is a single point at a structure that r²SCAN relaxed in our DFT code, in a cell that a learned potential had quenched. A defect's structure is a minimum from a search about one site. It needn't be the lowest there, nor its charge the stable one. The cell has one defect for about 100 O, and a uniform background cancels any charge. Its O are matched to the perfect film's by the least movement, which also names any vacant site, and a distance from the defect is from the nearest of that site and its H. r²SCAN and LAK are meta-GGAs, and HSE06 is a screened hybrid. A shift is a core electron's binding energy, as XPS sees it, less its element's mean in the perfect cell. An initial-state shift has no hole, and is that of the depth of r²SCAN's 1s level, for the metals too. A shift with the hole comes from the cost in total energy of taking an electron from one atom's O 1s, In 3d, Ga 2p or Zn 2p shell and out of the cell, while the valence electrons relax, without spin, and the atoms and the other core electrons are held. That cost less the 1s level's depth is set against its mean over eight O, or two atoms of that metal, drawn at random from the perfect cell, and the difference is added to the initial-state shift. A defect's cell is aligned with the perfect one on the levels of the half of the atoms that lie furthest from the defect. The atoms described are any hydroxyl's O, the nearest metal to any H on metal and, where electrons are trapped, the nearby metal or pair of metals whose spheres gain most s electrons in r²SCAN. Beside an H, those must also match the metals that hold the electrons in our DFT code. If that leaves no O or no metal, the most changed one is added, which is that within 4 Å whose 1s level the defect moves most, up or down. In, Ga and Zn count as bonded to O within 2.65, 2.35 and 2.5 Å, and to H within 2.45, 2.2 and 2.25, and H to O within 1.3.", "film's_making": "The film is modelled by 8 cubic, periodic and stoichiometric cells of 154 atoms, with no surface and no hydrogen of their own. A learned potential cooled each from a melt, at 10 K/ps from 1,900 to 700 K, at no pressure. r²SCAN relaxed the cells to zero pressure, though a cube keeps a shear stress of about 1 GPa, and aged them: it put a vacancy (neutral, and +2) or a proton at each O, or a hydride beside each metal atom, relaxed, undid that and relaxed again, and kept any form that was over 0.04 eV lower with no O–O or metal–metal bond. A wider search can still find lower ones. A sputtered or ALD film isn't made so, and its structure may differ.", "known_errors": "An initial-state shift can have the wrong sign beside a defect: in our first 450 or so defects, r²SCAN's hole added 0.4 to 1.0 eV at a hydroxyl, and took 0.3 to 1.0 eV from a metal with trapped electrons, 0.2 ± 0.1 from a hydride's metal and 0.1 ± 0.2 from an O beside a vacancy. Beside a charged defect that was alone, with no free carriers, the shifts would be roughly 0.2 eV higher for each positive charge and lower for each negative one, which can be 100% of them, and that isn't added. The few drawn atoms leave the zero of the shifts with a hole unsure by about 0.04 eV, or 8% of a shift of 0.5 eV. In five defects' cells, a cutoff of 600 eV or four k-points moved r²SCAN's shifts by at most 0.01 eV, or 2% of their mean size. Between gases, such shifts were within about 5% of those of PySCF with all electrons, though each metal had only two or three gases. No larger cell was tried, and no second code has repeated a film.", "lab_check": "Against hydroxyls' measured O 1s shifts in eight crystalline hydroxides and oxyhydroxides, r²SCAN's were 14% (0.16 eV) off on average, mostly too small, which passes our bar of 25%. LAK's and HSE06's were 12% off. In amorphous InGaZnO₄, ZnGa₂O₄ and ZnAl₂O₄, seven separations of O 1s from a metal's line, less the same in that metal's own oxide, were 92% (0.23 eV) off in r²SCAN, which misses that bar, though the sources themselves scatter by 0.1 to 0.3 eV. The shifts of metal–metal bonds in GaSe and InSe had the right sign and were 33% too small, but are too few for a test. No shift at a vacancy or a hydride was checked.", "series": "XPS shifts: single H atoms in oxygen vacancies in amorphous In–Ga–Zn oxide (In:Ga:Zn = 1:3:6)", "cell": {"name": "cell 2, site 80", "atoms_with_no_defect": "In7 Ga21 Zn42 O84", "side_Å": 12.38, "film's_density_g/cm³": 5.44}, "charge": "+1", "hydrogen_is": "H on metal", "metals_about_the_vacant_site_in_the_perfect_film": "InGaZn2", "atoms_within_4_Å_of_the_defect_or_described_below,_by_their_numbers_in_this_cell,_xyz_in_Å": "the vacant site: -0.31 0.20 0.08; H 153: 0.00 0.00 0.00; Ga 7: 1.40 0.03 0.96; Zn 37: -0.36 -1.55 -0.79; Zn 56: -0.27 1.93 -1.54; O 113: 0.77 -1.15 2.24; O 136: -2.26 -1.44 -0.96; O 134: 2.74 -0.24 -0.29; O 77: -1.89 1.17 -2.03; In 2: -3.08 0.43 -0.50; O 101: 0.81 -1.75 -2.29; O 88: 0.03 3.22 -0.16; O 119: 1.95 1.54 1.81; O 86: 1.36 1.49 -2.45; O 70: -3.12 1.90 0.99; O 104: -0.87 -3.36 0.06; Zn 62: -1.45 3.43 1.08; Ga 25: -0.75 -1.11 3.37; Zn 29: 2.96 1.49 -1.32; Zn 40: 0.56 -3.19 1.62; O 83: 2.25 -2.95 0.43; Zn 45: -2.53 1.46 2.84; Zn 66: 1.85 3.21 0.78; Zn 35: 1.25 -0.08 -3.60; O 149: -2.40 -0.40 3.21; In 3: 2.90 -2.04 -1.51", "atoms": [{"line": "O 1s of atom 77", "is": "the most changed O within 4 Å", "neighbours_(and_how_many_O_each_metal_has)": "Zn at 1.85 Å (3 O), Zn at 1.97 Å (5 O), In at 2.08 Å (4 O)", "from_the_defect_Å": 2.81, "in_the_perfect_film": "Zn at 1.92 Å (4 O), Zn at 1.94 Å (5 O), In at 2.08 Å (5 O)", "moved_from_there_Å": 0.13, "initial-state_shift_in_r²SCAN_eV": -0.22, "of_which_the_change_from_the_perfect_film_eV": 0.46, "shift_with_the_hole_eV": {"r²SCAN": -0.41, "LAK": -0.4, "HSE06": -0.43}}, {"line": "Ga 2p of atom 7", "is": "the nearest metal to an H on metal", "neighbours": "O at 1.82, 1.84 and 1.85 Å; H at 1.70 Å; nearest metal Zn at 2.95 Å", "from_the_defect_Å": 1.7, "in_the_perfect_film": "O at 1.83, 1.85, 1.87 and 1.87 Å; nearest metal Zn at 2.97 Å", "moved_from_there_Å": 0.16, "initial-state_shift_in_r²SCAN_eV": 0.63, "of_which_the_change_from_the_perfect_film_eV": 0.65, "shift_with_the_hole_eV": {"r²SCAN": 0.39, "LAK": 0.41, "HSE06": 0.42}}], "other_atoms_within_4_Å": {"columns": "the atom (and its neighbours), its distance from the defect in Å, its initial-state shift in r²SCAN, and the change in that from the perfect film, in eV", "rows": ["Zn 37 (3 O and 1 H, was 4 O) 1.78 1.08 0.86", "Zn 56 (3 O, was 4 O) 2.37 0.53 0.90", "O 113 (Ga2Zn2) 2.63 0.65 0.13", "O 136 (InGaZn2) 2.76 0.33 0.32", "O 134 (InGaZn) 2.76 0.11 0.12", "In 2 (4 O, was 5 O) 2.84 0.49 0.21", "O 101 (InGaZn2) 2.99 0.63 0.11", "O 88 (Zn4) 3.05 0.47 0.30", "O 119 (InGaZn) 3.08 0.10 0.11", "O 86 (Zn4) 3.17 0.15 0.18", "O 70 (InZn3) 3.40 0.61 0.14", "O 104 (GaZn3) 3.47 0.69 0.14", "Zn 62 (5 O) 3.56 0.16 0.06", "Ga 25 (4 O) 3.57 0.30 0.02", "Zn 29 (4 O) 3.57 0.15 0.05", "Zn 40 (5 O) 3.62 -0.03 0.05", "O 83 (InZn3) 3.73 -0.25 0.06", "Zn 45 (4 O) 3.76 0.18 0.04", "Zn 66 (4 O) 3.77 -0.04 0.05", "Zn 35 (5 O) 3.81 -0.07 0.02", "O 149 (GaZn2) 3.81 0.37 0.03", "In 3 (6 O) 3.85 -0.02 -0.02"]}, "initial-state_shifts_in_r²SCAN_of_the_cell's_83_O": {"mean_change_from_the_perfect_film_of_the_12_within_4_Å_eV": 0.18, "greatest_eV": {"here": 0.82, "at_the_same_sites_in_the_perfect_film": 0.78}, "number_over_+0.8_eV": {"here": 1, "at_the_same_sites_in_the_perfect_film": 0}}, "rough_addition_to_the_shifts_beside_the_defect_if_it_were_alone,_with_no_background_or_free_carriers,_as_a_point_charge_in_the_film's_calculated_static_permittivity_eV": 0.23, "mean_seconds_for_one_hole_on_16_vCPUs,_with_the_last_two_starting_from_r²SCAN's_orbitals": {"the start in PBEsol": 166, "r²SCAN": 198, "LAK": 264, "HSE06": 1958}, "run_times": ["r²SCAN ground state, with core levels and field gradients, in VASP, 2 runs (154 atoms): 357 to 605 s each on 16 vCPUs (AMD EPYC, Intel Xeon).", "single points with a core hole in r²SCAN, then LAK, then HSE06, in VASP, 2 runs (154 atoms): 2,477 to 2,700 s each on 16 vCPUs (AMD EPYC, Intel Xeon).", "LAK ground state, with core levels and field gradients, in VASP (154 atoms): 698 s on 16 vCPUs (AMD EPYC).", "HSE06 ground state, with core levels and field gradients, in VASP (154 atoms): 2,826 s on 16 vCPUs (Intel Xeon)."]}